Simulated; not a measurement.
{"formula": "TaVO4", "space_group": "P2_1/c", "property": "phonon spectrum", "method": {"name": "harmonic phonons by finite displacements in r²SCAN+U", "program": "The DFT code for the forces and phonopy 4.13 for the interpolation, with our own scripts for the force constants and sums", "known_error": "In our tests of r²SCAN on magnetic insulators, mostly with a U, the highest optical frequency at Γ, without any longitudinal shift, was typically 1% from the measured one and at worst 35% (17 crystals), and the entropy, which lacks the spins' part, up to 22% too low (4)."}, "notes": ["The force constants are from frozen waves at 8 distinct wavevectors, on a superlattice that is at least 9 Å across.", "The LO–TO splitting is from Born charges and ε∞ found by perturbation theory with PBEsol+U, on the crystal as relaxed in PBEsol+U, with a U of 2.4 eV on V, so the longitudinal modes and the highest frequency are less sure than the rest.", "On a superlattice under 10 Å across the displacements may be off by 5% or more, since it has few of the long waves on which they rest.", "The sums over the modes are given whether or not the crystal survives to each temperature, and leave out anharmonicity, thermal expansion and the spins' part.", "An instability between the calculated wavevectors could be missed, as could a weak one to a uniform strain.", "The Debye temperature is that of a Debye spectrum with the same mean frequency, and can lie far from the usual one, which rests on the sound waves.", "The dispersion's lines are in the reciprocal axes of the conventional cell, and run from Γ up to the wave that doubles the primitive cell. A point with * is interpolated, which is least sure for the lowest branches, and can make a real mode imaginary. At ζ = 0 the longitudinal modes have their shift for that direction. On a superlattice under 10 Å across, a low mode with * can be off by half or more, as one was in our test of HfVGe.", "Wavevectors q are in the reciprocal axes of the conventional cell.", "The values leave out spin–orbit coupling.", "The remaining notes are on the crystal's structure and ground state.", "In our tests on oxides, the gap in r²SCAN with a U missed measured ones by 0.5 eV on average, and was about as often too wide as too narrow.", "r²SCAN+U can choose the wrong magnetic order, or give one to a crystal that really has none."], "caution": "The crystal's structure or ground state is in some doubt; see the notes after the results.", "values": {"has_imaginary_modes": false, "highest_frequency_cm-1": 877, "optical_frequencies_at_gamma_cm-1": [65, 80, 109, 118, 138, 177, 224, 254, 270, 277, 292, 306, 308, 312, 335, 345, 348, 394, 422, 428, 435, 445, 460, 523, 526, 530, 548, 577, 580, 642, 660, 702, 876], "frequencies_at_zone_boundary_cm-1": {"q = (1/2, 1/2, 1/2)": [42, 42, 78, 78, 141, 141, 164, 164, 243, 243, 257, 257, 287, 287, 327, 327, 345, 345, 352, 352, 400, 400, 401, 401, 451, 451, 539, 539, 540, 540, 577, 577, 663, 663, 837, 837], "q = (1/2, 0, 0)": [47, 57, 143, 155, 158, 175, 180, 191, 202, 230, 234, 237, 277, 287, 294, 318, 324, 327, 328, 338, 400, 413, 418, 443, 454, 471, 518, 523, 538, 590, 610, 650, 653, 690, 738, 872], "q = (0, 1/2, 1/2)": [49, 49, 145, 145, 177, 177, 198, 198, 229, 229, 248, 248, 287, 287, 302, 302, 331, 331, 365, 365, 415, 415, 428, 428, 436, 436, 517, 517, 533, 533, 614, 614, 660, 660, 831, 831], "q = (0, 0, 1/2)": [86, 86, 119, 119, 171, 171, 201, 201, 241, 241, 260, 260, 276, 276, 293, 293, 329, 329, 366, 366, 409, 409, 430, 430, 466, 466, 512, 512, 549, 549, 625, 625, 675, 675, 818, 818], "q = (1/2, 1/2, 0)": [92, 92, 134, 134, 150, 150, 210, 210, 222, 222, 260, 260, 280, 280, 307, 307, 329, 329, 338, 338, 407, 407, 441, 441, 476, 476, 486, 486, 512, 512, 616, 616, 688, 688, 816, 816], "q = (0, 1/2, 0)": [100, 100, 116, 116, 161, 161, 197, 197, 235, 235, 241, 241, 274, 274, 290, 290, 321, 321, 376, 376, 389, 389, 417, 417, 476, 476, 498, 498, 576, 576, 598, 598, 672, 672, 838, 838], "q = (1/2, 0, 1/2)": [103, 103, 136, 136, 164, 164, 189, 189, 236, 236, 278, 278, 296, 296, 306, 306, 316, 316, 374, 374, 386, 386, 395, 395, 458, 458, 535, 535, 574, 574, 611, 611, 665, 665, 837, 837]}, "dispersion_cm-1": {"(ζ, 0, 0)": {"ζ = 0": [0, 0, 0, 65, 81, 109, 138, 150, 177, 242, 254, 270, 277, 306, 308, 309, 312, 345, 348, 351, 422, 428, 435, 439, 460, 472, 526, 530, 548, 577, 580, 642, 660, 702, 703, 876], "ζ = 1/4*": [40, 50, 102, 109, 111, 147, 158, 166, 201, 237, 246, 247, 279, 296, 302, 313, 318, 333, 338, 351, 411, 425, 427, 441, 463, 465, 508, 532, 551, 584, 590, 648, 657, 691, 726, 874], "ζ = 1/2": [47, 57, 143, 155, 158, 175, 180, 191, 202, 230, 234, 237, 277, 287, 294, 318, 324, 327, 328, 338, 400, 413, 418, 443, 454, 471, 518, 523, 538, 590, 610, 650, 653, 690, 738, 872]}, "(0, ζ, 0)": {"ζ = 0": [0, 0, 0, 67, 80, 118, 138, 155, 181, 224, 269, 277, 292, 306, 307, 312, 335, 344, 345, 363, 394, 422, 435, 438, 445, 464, 523, 526, 548, 570, 577, 642, 660, 702, 756, 876], "ζ = 1/4*": [62, 86, 95, 104, 127, 141, 149, 174, 191, 227, 259, 277, 284, 287, 290, 303, 329, 335, 358, 372, 391, 409, 427, 428, 453, 473, 508, 521, 555, 573, 575, 642, 657, 685, 792, 867], "ζ = 1/2": [100, 100, 116, 116, 161, 161, 197, 197, 235, 235, 241, 241, 274, 274, 290, 290, 321, 321, 376, 376, 389, 389, 417, 417, 476, 476, 498, 498, 576, 576, 598, 598, 672, 672, 838, 838]}, "(0, 0, ζ)": {"ζ = 0": [0, 0, 0, 65, 109, 113, 138, 151, 177, 229, 254, 270, 288, 304, 306, 308, 312, 345, 348, 367, 422, 428, 435, 445, 460, 500, 526, 530, 548, 552, 580, 642, 660, 700, 702, 876], "ζ = 1/4*": [62, 65, 92, 113, 128, 154, 159, 174, 195, 245, 259, 264, 280, 298, 298, 306, 318, 332, 352, 373, 411, 415, 438, 442, 456, 492, 515, 522, 540, 554, 596, 650, 655, 686, 752, 862], "ζ = 1/2": [86, 86, 119, 119, 171, 171, 201, 201, 241, 241, 260, 260, 276, 276, 293, 293, 329, 329, 366, 366, 409, 409, 430, 430, 466, 466, 512, 512, 549, 549, 625, 625, 675, 675, 818, 818]}}, "density_of_states": {"bin_width_cm-1": 50, "percent_of_modes": [0, 6, 7, 8, 8, 11, 11, 7, 10, 6, 7, 5, 3, 6, 0, 1, 3, 1]}, "mean_frequency_cm-1": 375, "mean_frequency_by_element_cm-1": {"Ta": 165, "V": 281, "O": 451}, "debye_temperature_of_the_mean_frequency_K": 720, "widest_gap_cm-1": 0, "zero_point_energy_meV_per_atom": 69.8, "vibrational_free_energy_meV_per_atom": {"50 K": 70, "100 K": 68, "200 K": 61, "298 K": 46, "600 K": -36, "1000 K": -198}, "vibrational_entropy_J_per_K_mol_atoms": {"50 K": 1.0, "100 K": 3.9, "200 K": 11.3, "298 K": 17.9, "600 K": 32.7, "1000 K": 44.8}, "isochoric_heat_capacity_J_per_K_mol_atoms": {"50 K": 2.3, "100 K": 6.9, "200 K": 14.5, "298 K": 18.7, "600 K": 23.0, "1000 K": 24.2}, "isochoric_specific_heat_at_298_K_J_per_g_K": 0.379, "mean_on_site_force_constant_N_per_m": {"Ta": 427, "V": 276, "O": 223}, "rms_displacement_along_one_axis_at_298_K_Å": {"Ta": 0.06, "V": 0.061, "O": 0.072}, "rms_displacement_along_one_axis_at_0_K_Å": {"Ta": 0.028, "V": 0.038, "O": 0.053}, "rms_displacement_by_axis_at_298_K_Å": {"Ta": {"a": 0.061, "b": 0.061, "c": 0.061}, "V": {"a": 0.059, "b": 0.064, "c": 0.064}, "O": {"a": 0.072, "b": 0.075, "c": 0.073}}}, "structure": {"cell": {"a": 5.603, "b": 4.686, "c": 5.577, "beta": 114.13}, "sites": [["Ta", "2a", 0, 0, 0], ["V", "2d", 0.5, 0, 0.5], ["O", "4e", 0.144, 0.204, 0.3399], ["O", "4e", 0.3417, 0.6963, 0.6444]], "relaxed_in": "r²SCAN+U (U = 1 eV on V)", "starting_structure": "a calculated one from the Alexandria database"}, "ground_state": {"method": "r²SCAN+U", "program": "dft", "energy_above_hull_meV_per_atom": 8, "magnetic_order": "antiferromagnetic"}, "notes_on_the_results": {"notes": ["The optical frequencies at Γ are without the shift of the longitudinal modes, which takes none above the highest.", "The zone's boundary is listed only where a wave doubles the cell. The softest mode there has 95% of its kinetic energy on Ta. Ta moves furthest.", "The spectrum has no gap wider than 6 cm⁻¹.", "The forces are those of its calculated antiferromagnetic order at 0 K.", "The remaining notes are on the crystal's structure and ground state.", "The crystal lies 8 meV per atom above another structure of this formula, one from the Materials Project in space group I4_1md."]}, "run_times": {"this_property": ["r²SCAN+U single point, 91 runs (spin-polarised): from 24 s (24 atoms, 96 k-points) to 3.3 min (48 atoms, 48 k-points) on 16 vCPUs, summing to 2.7 h.", "PBEsol+U single point, 4 runs (24 atoms, spin-polarised): from 12 s (24 k-points, light settings) to 25 s (32 k-points) on 4 vCPUs (AMD EPYC), summing to 68 s.", "PBEsol+U single point (24 atoms, 150 k-points, spin-polarised): 17 s on 16 vCPUs (AMD EPYC).", "PBEsol+U search for the lowest filling of the orbitals, 2 runs (24 atoms, 12 k-points, spin-polarised, light settings): 7 to 71 s each on 4 vCPUs (AMD EPYC).", "PBEsol+U relaxation (24 atoms, 32 k-points, spin-polarised, 7 steps): 18 s on 16 vCPUs (AMD EPYC).", "PBEsol+U single point with band energies, 3 runs (24 atoms, 150 k-points, spin-polarised): from 19 s (bands at 20 k-points) to 24 s (bands at 65 k-points) on 16 vCPUs (AMD EPYC), summing to 63 s.", "PBEsol+U DFPT permittivity and Born charges with their ground state (24 atoms, 105 k-points, 192-point k-mesh for the field's response in a reduced basis, spin-polarised): 6.4 min on 16 vCPUs (AMD EPYC).", "phonopy, phonon spectrum and thermal properties from given force constants (12 atoms): 9 s on 4 vCPUs (Intel Xeon).", "phonopy, phonon density of states from given force constants (12 atoms): 4 s on 4 vCPUs (Intel Xeon).", "phonopy, phonon dispersion from given force constants (12 atoms): 1 s on 4 vCPUs (Intel Xeon).", "Together these used 45 vCPU-hours."]}}